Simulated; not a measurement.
{"material": "P6/mmm YCo₅(10-10) on Pnma Ni₂Si(001)", "family": "joints between two conductors", "design": {"substrate": "Ni2Si", "film": "YCo5", "fit": 1}, "method": "One abrupt interface between two stoichiometric slabs in vacuum, at 0 K, with the film strained to the substrate. Indices are on the axes of each space group's standard setting. Each crystal was relaxed beforehand in r²SCAN+rVV10 in VASP. The learned potential PET-MAD ranked its faces and endings, and with D3 chose the arrangement, and but for magnetic metals and some other magnets set the film's thinning and inner displacements and each slab's far face, which DFT holds as they are. r²SCAN+rVV10 in our DFT code (PAW, 480 eV, dipole correction) relaxed up to 6 Å on each side of the interface, and the same atoms of each slab alone, for up to three pairs of endings. The values are those of the pair with the highest work of separation less the cost of its two cuts, which is the potential's less what the bare slabs gain in DFT.", "check_against_measurements": {"summary": "The works were compared with published values for 30 pairs. The 6 pairs of solid elements, whose values rest on estimated surface energies, were 0.27 J/m² off (root mean square), but the 24 of a metal on a carbide, nitride or boride, mostly measured as liquid drops and then raised by 28% (the median by which the solid metals' calculated surface energies exceed their liquids' measured surface tensions), were 1.3 J/m² too high on average, and their differences hardly beat predicting none (1.15 against 1.26 J/m²). The work functions of 41 faces, nearly all of elements, were 0.31 eV off, and 0.11 eV too low on average. Works between other compounds, and the distance, are unchecked. About a fifth of the library was added after this comparison: most of its magnets, ordered alloys and semimetals, every crystal of over 24 atoms, and those with Pr, Nd or a noble gas.", "properties": {"work of separation": {"bar": "missed, with an error in a change of 1.18 J/m², against a bar of 0.45 and 1.44 for predicting no change", "least_change_taken_as_resolved": "1.45 J/m²"}, "contact potential": {"bar": "missed, with an error in a change of 0.41 eV, against a bar of 0.30 and 0.82 for predicting no change", "least_change_taken_as_resolved": "0.45 eV"}}}, "warnings": ["r²SCAN often makes a magnetic metal's moments too large, as it may YCo₅'s.", "Nothing tests how far the two crystals would react in time, or whether this interface could be grown. Other faces, endings or oxygen contents can give very different values."], "substrate": {"formula": "Ni2Si", "space_group": "Pnma", "lattice_lengths_A": [4.913, 3.698, 6.996], "face": "(001)", "cells_in_the_ending": 1, "outer_planes_before_relaxing": "Ni, Si at 0.6 Å, Ni at 1.0 Å, Ni at 1.9 Å", "on_the_relaxed_bare_face": "each element's outermost atom lies at a depth of 0.0 Å for Ni and 0.4 Å for Si", "bare_work_function_eV": 4.74}, "film": {"formula": "YCo5", "space_group": "P6/mmm", "lattice_lengths_A": [4.921, 4.921, 3.888], "face": "(10-10)", "cells_in_the_ending": 1, "outer_planes_before_relaxing": "Co, Co₂ at 0.7 Å, Co at 1.4 Å, YCo at 2.8 Å", "on_the_relaxed_bare_face": "each element's outermost atom lies at a depth of 0.0 Å for Co and 2.8 Å for Y", "note": "The lattice lengths are the unstrained crystal's, and the bare levels the strained film's.", "bare_work_function_eV": 4.8}, "fit": "1 cell of YCo₅(10-10) on 1 of Ni₂Si(001), with [0001] along [010], in 18.2 Å² and 42 atoms; the film is strained by −0.2% and −4.9% in the plane and +2.8% along its normal", "values": {"work_of_separation_J_per_m2": 4.76, "shortest_distance_across_A": 2.27, "contact_potential_eV": 0.05}, "standard_errors": {}, "definitions": {"work_of_separation_J_per_m2": "The energy to part the interface into two relaxed slabs, with the film still strained.", "shortest_distance_across_A": "The shortest distance between an atom of the substrate and one of the film.", "contact_potential_eV": "The film's work function less the substrate's, on the bare faces that join."}, "search": ["the learned potential PET-MAD, with D3's dispersion, relaxed 48 placings of 6 pairs of endings, and has a work of separation of 5.33 J/m² for this one", "Ni₂Si ends, before relaxing and in one cell of its face, in Ni, Si at 0.6 Å, Ni at 1.0 Å, Ni at 1.9 Å", "YCo₅ ends, before relaxing and in one cell of its face, in Co, Co₂ at 0.7 Å, Co at 1.4 Å, YCo at 2.8 Å", "the potential has no spin, and was given Ni in place of Co", "in the search, magnetic YCo₅ kept its bulk's structure throughout"], "other_endings": ["in the same DFT with YCo₅ ending in YCo, Co at 1.4 Å, Co₂ at 2.1 Å, Co at 2.8 Å, which ranks 0.29 J/m² behind: contact potential −1.32 eV and work of separation 4.51 J/m², with a bare work function of 3.43 eV for YCo₅ and Co–Ni nearest across (its joined cell's furthest atom, of Co, moved 0.19 Å)", "in the same DFT with Ni₂Si ending in Ni, Si at 0.4 Å, Ni at 1.0 Å, Ni at 1.6 Å, which ranks 0.61 J/m² behind: contact potential +0.23 eV and work of separation 4.14 J/m², with a bare work function of 4.57 eV for Ni₂Si and Co–Si nearest across (its joined cell's furthest atom, of Co, moved 1.13 Å)"], "bonding": "shortest distance across 2.27 Å (Co–Si, the film's atom first); contacts within 1.17 times their covalent radii and 0.7 Å of both atoms' shortest: Co–Si 16.5 per nm² at 2.27–2.59 Å, Co–Ni 60.5 per nm² at 2.42–2.68 Å", "magnetism": ["bulk YCo₅ is ferromagnetic, with 0.5 µB on Y (opposed) and 1.7 to 1.8 µB on Co and 7.8 µB for each formula unit, which came lowest from 10 collinear starts in VASP's r²SCAN before it was relaxed, by 117 meV for each magnetic atom; longer and non-collinear orders weren't tried, and the real crystal's may differ", "in our DFT code's spheres, which differ from VASP's, its magnetic atoms nearest the interface have 1.8 to 2.0 µB on Co, against 1.9 to 2.1 µB on Co at the bare face; inside the slab they have 1.9 µB on Co", "with spins started as in the bulk, the joined cell has 24.9 µB, and its parts 25.0"], "moments_of_the_structures_atoms_bohr_magnetons": [-0.01, -0.0, -0.01, -0.01, -0.0, -0.0, -0.01, -0.0, -0.01, -0.01, 0.0, -0.0, -0.01, -0.0, -0.01, -0.01, -0.0, -0.03, -0.02, -0.0, -0.01, 0.07, -0.01, 0.29, -0.23, 1.9, 1.83, 1.83, 1.83, 1.84, -0.23, 1.85, 1.87, 1.86, 1.85, 1.87, -0.2, 1.87, 1.82, 2.04, 1.78, 1.86], "structure": {"cell_A": [[3.698, 0.0, 0.0], [0.0, 4.913, 0.0], [0.0, 0.0, 40.32]], "symbols": "Ni Si Ni Ni Si Ni Ni Si Ni Ni Si Ni Ni Si Ni Ni Si Ni Ni Si Ni Ni Si Ni Y Co Co Co Co Co Y Co Co Co Co Co Y Co Co Co Co Co", "substrate_atoms": 24, "positions_from_the_learned_potential_A": [[0.92, 4.71, 7.36], [2.77, 0.96, 7.84], [2.77, 3.28, 8.22], [0.92, 1.69, 9.01], [0.92, 3.92, 9.44], [2.77, 0.26, 10.13], [2.77, 2.71, 10.68], [0.92, 1.48, 11.32], [0.92, 4.1, 11.71], [2.77, 0.84, 12.55], [2.77, 3.48, 12.93], [0.92, 2.25, 13.57], [0.92, 4.7, 14.18], [2.77, 1.03, 14.83], [2.77, 3.31, 15.2], [0.92, 1.65, 16.04], [0.92, 3.94, 16.41], [2.77, 0.25, 17.09], [2.77, 2.7, 17.64], [0.92, 1.46, 18.3], [0.92, 4.12, 18.69], [2.77, 0.84, 19.56], [2.77, 3.49, 19.86], [0.92, 2.23, 20.45], [0.91, 4.63, 32.96], [2.76, 2.17, 32.96], [0.91, 2.17, 31.5], [2.76, 0.95, 30.77], [2.76, 3.4, 30.77], [0.91, 4.63, 30.04], [0.91, 2.17, 28.58], [2.76, 4.63, 28.58], [0.91, 4.63, 27.12], [2.76, 3.4, 26.39], [2.76, 0.95, 26.39], [0.91, 2.17, 25.66], [0.91, 4.63, 24.2], [2.76, 2.17, 24.2], [0.91, 2.17, 22.74], [2.76, 0.95, 22.01], [2.76, 3.4, 22.01], [0.91, 4.63, 21.28]], "relaxed_positions_A": [[0.92, 4.71, 7.36], [2.77, 0.96, 7.84], [2.77, 3.28, 8.22], [0.92, 1.69, 9.01], [0.92, 3.92, 9.44], [2.77, 0.26, 10.13], [2.77, 2.71, 10.68], [0.92, 1.48, 11.32], [0.92, 4.1, 11.71], [2.77, 0.84, 12.55], [2.77, 3.48, 12.93], [0.92, 2.25, 13.57], [0.92, 4.7, 14.18], [2.77, 1.03, 14.83], [2.77, 3.3, 15.19], [0.92, 1.61, 16.04], [0.92, 3.88, 16.4], [2.77, 0.21, 17.05], [2.77, 2.66, 17.63], [0.92, 1.43, 18.32], [0.92, 4.09, 18.67], [2.77, 0.86, 19.54], [2.77, 3.46, 19.83], [0.92, 2.23, 20.54], [0.91, 4.6, 33.12], [2.76, 2.14, 33.12], [0.91, 2.14, 31.66], [2.76, 0.92, 30.93], [2.76, 3.37, 30.93], [0.91, 4.6, 30.2], [0.91, 2.14, 28.74], [2.76, 4.6, 28.74], [0.91, 4.6, 27.28], [2.76, 3.38, 26.53], [2.76, 0.93, 26.53], [0.91, 2.15, 25.76], [0.91, 4.65, 24.25], [2.76, 2.2, 24.33], [0.91, 2.13, 22.96], [2.76, 0.97, 22.01], [2.76, 3.38, 22.1], [0.91, 4.7, 21.16]], "largest_force_eV_per_A": 0.076}, "run_times": ["structure search with the learned potential PET-MAD and D3 (42 atoms): 147 s on 16 vCPUs (AMD EPYC).", "r²SCAN+rVV10 relaxation of a slab in our DFT code, 8 runs (18 to 42 atoms): 44 to 1,892 s each on 16 vCPUs (AMD EPYC, Intel Xeon).", "r²SCAN+rVV10 single point of a slab in our DFT code, 7 runs (18 to 42 atoms): 38 to 614 s each on 16 vCPUs (Intel Xeon)."]}